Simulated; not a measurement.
{"property": "core-level binding energies and their shifts (XPS)", "surface": "amorphous SiO₂ with 4.1 OH per nm²", "species": "What this step leaves on the surface.", "step": "Later ligand exchange, on amorphous SiO₂ with 4.1 OH per nm²: first ZnMe₂ binds at O–H and loses Me as CH₄; and in this step the grafted group loses Me as CH₄ to another O–H", "equation": "O–H* + O–ZnMe* → (O)₂Zn* + CH₄", "notation": "A star marks what is bound to the surface. The atoms before a grafted atom count the surface's hydrogens that its ligands have taken, and it may be bonded to more. Me is methyl.", "molecules": ["ZnMe₂, dimethylzinc", "CH₄, methane"], "series": ["Core levels after a step on several surfaces: first ZnMe₂ binds at X–H and loses Me as CH₄; and in this step the grafted group loses Me as CH₄ to another X–H, changing the surface", "Core levels after a step on amorphous SiO₂ with 4.1 OH per nm²: first ZnL₂ binds at O–H and loses L as HL; and in this step the grafted group loses L as HL to another O–H, changing the ligand L"], "slab": "The slab was cut from a glass that the learned potential PET-MAD-S 1.6 quenched from the melt, and that r²SCAN+rVV10 relaxed to zero stress. Its lower part is held, and the cut bonds there are capped with H or OH. That potential chose which silanols to condense, and annealed the top, and r²SCAN+rVV10 then chose among several forms. Here its cell has 60 O, 29 Si, 10 H and Zn in all, on 1.45 nm², which makes 0.69 of the added species per nm². This is one patch of 1.5 nm² of one glass, whose sites differ from each other and from other patches'. It has strained small rings, and hollows about 5 Å deep. The clean face is metastable, as a rearranged form of a slab of 101 atoms lies about 1.6 eV lower in r²SCAN+rVV10.", "definition": "A binding energy is the energy that takes one electron out of that atom's core shell, with the other electrons relaxed and the nuclei held, as in the main line of an X-ray photoelectron spectrum (XPS). It counts from the clean face's vacuum level, with the substrate's own lines held where they are on the clean face, as spectra are aligned in practice. A measured spectrum counts from the sample's Fermi level, and so lies several eV lower, so it's the distances between the lines here, the substrate's included, that compare with one. A shift is this line less the other, so that a positive one is a higher binding energy. Its initial-state part is the change in the depth of the shell's Kohn–Sham level without a hole, and its final-state part is the rest, which is negative where the hole is better screened. Satellites, multiplets and vibrations are left out.", "method": "Plane-wave PAW DFT in VASP 6.6.1, in r²SCAN, HSE06 and PBEsol, all on that one structure, with a cutoff of 450 eV, real-space projectors, Gaussian smearing of 0.05 eV, the Γ point, and the Coulomb kernel cut off across the vacuum. The PAW files are O, Si_GW, H and Zn. Each energy is the difference of two self-consistent total energies, with and without the hole (ΔSCF). The hole is spherical and has no spin, and the rest of the core is frozen. The runs have no spin. The electron leaves the slab. Our own classical correction turns the thin slab, with a hole in every cell, into a thick solid with one hole. It treats the hole as a charge in a layered dielectric (after Komsa and Pasquarello, Phys. Rev. Lett. 110, 095505, 2013), whose permittivity is the slab's own answer to a field in r²SCAN. With a hole the bands' fillings are held, with few or no empty bands, so VASP's warnings of too few bands and of their order are expected. The energy is minimised until a step gains under 3 meV, or for at most 16 steps (twice, if those still gain over 30), in PBEsol from the ground state's orbitals, and then in each other functional from the last one's. That aims at the state which grows out of the ground state, though where the hole pulls an empty level down, electrons can drift into it. Charges are Bader's, from critic2, and count the hole's own. They're only a rough guide to a shift, since a hole makes its atom's basin swell, and the border between two atoms of one element moves easily. So a species' gain of Bader electrons overstates what the hole draws from the slab, most of all where its atom is bonded to the surface. A bond here is a distance within about 0.4 Å of the sum of two covalent radii.", "scale": "The calculation gives only differences, so each functional is made to match one measured line of each element, which no shift depends on: Zn 2p3/2 at 1021.8 eV from the Fermi level in zinc (as given by the X-Ray Data Booklet), with HSE06 made to match r²SCAN on ZnMe2 gas instead; O 1s at 539.9 eV in H2O gas (as given by Ozaki et al., 2016); Si 2p3/2 at 107.1 eV in SiH4 gas (our estimate from the 107.3 eV that Ozaki et al., 2016 give for Si 2p, which we take for the doublet's centre). ", "known_errors": "Our lab check was on OH, water and small molecules on oxides, half of them on TiO₂. r²SCAN missed 14 measured shifts between two lines of one element in one sample by 0.30 eV on average, or 11% of their mean size (HSE06 by 0.31 eV and PBEsol by 0.29 eV), and by 1.1 at most, and had the right sign in 14 of the 14 of 0.2 eV or more. It missed 4 distances between lines of unlike elements by 0.34 eV on average, or 0.16% (HSE06 by 0.26 eV and PBEsol by 0.53 eV), and by 0.5 at most. That met our own marks. It had no case like this one, with such a species on this sort of substrate, so these values' errors may be larger. The scale of Zn is set in a metallic crystal, and carries over to other materials less well. On such scales r²SCAN's binding energies of gases were off from measurements by -0.1 to +0.1 eV for Sn, -1.2 to -0.3 eV for Ti, -1.1 to -0.3 eV for Cr, +0.3 to +0.4 eV for Fe and +0.2 to +0.9 eV for Co (at most 0.3%), and no other element was tested. A distance between such a line and another element's has that error too, and shifts between like compounds should be surer. On the molecules by which we chose the PAW files, r²SCAN's shifts differed on average from those of all-electron PySCF, whose whole core relaxes, by 0.14 eV for Zn (6%; 3 molecules; 0.29 eV in the final-state part alone), 0.03 eV for O (2%; 8 molecules; 0.05 eV in the final-state part alone) and 0.18 eV for Si (7%; 6 molecules; 0.11 eV in the final-state part alone). In tests on a few insulators and semiconductors, a line moved by 0.03 eV on average and 0.16 at most with the holes twice as far apart, at the same coverage (21 holes, in PBEsol); by 0.03 eV on average and 0.10 at most with a thicker slab (9 holes, in PBEsol); by 0.01 eV on average and 0.08 at most with a finer k-mesh (15 holes, in PBEsol); by 0.03 eV on average and 0.13 at most with a cutoff of 600 eV and exact projectors (9 holes, in r²SCAN). Between our thin slabs of one compound, the distance of the substrate's own lines from each other varies by up to about 0.4 eV (0.7 in SrTiO₃). No shift of a surface species from a free molecule was checked against measurements, and such a one also has the error of the face's vacuum level. The lines are for this coverage, and include the field of the species in the other cells. In three PBEsol tests outside metals, a quarter of the coverage moved a line by 0.14 to 0.37 eV, or 14 to 27% of the species' change to the vacuum level. A line also depends on its structure: bonds 0.02 Å shorter moved one molecule's Hf 4f by 0.22 eV.", "substrate": {"about": "Its own lines are of a hole on one atom near the clean slab's middle, which is only 5 Å under its outermost atoms, moved by their initial-state shifts to the mean of that element's atoms there.", "binding_energy_eV": {"Si 2p3/2": {"r²SCAN": 108.86, "HSE06": 108.91, "PBEsol": 108.59}, "O 1s": {"r²SCAN": 538.2, "HSE06": 538.17, "PBEsol": 538.16}}, "standard_deviation_of_those_atoms'_levels_in_r²SCAN_eV": {"Si": 0.18, "O": 0.16}, "electronic_permittivity_in_the_slab's_middle_in_r²SCAN": 2.3, "change_of_the_vacuum_level_from_the_clean_face's_in_r²SCAN_eV": 0.01}, "lines": [{"line": "Zn 2p3/2", "atom": "Zn1", "which_is": "Zn, bonded to 3 O of the surface", "atoms_like_it_with_itself": 1, "bond_lengths_ang": {"surface O": [1.8, 1.83, 2.25]}, "height_over_the_clean_face's_outermost_heavy_atom_ang": -0.6, "binding_energy_eV": {"r²SCAN": 1028.9, "HSE06": 1029.02, "PBEsol": 1028.77}, "shifts": [{"from": "free ZnMe2's Zn bonded to 2 C", "eV": {"r²SCAN": 0.21, "HSE06": 0.33, "PBEsol": 0.12}, "initial-state_part_in_r²SCAN_eV": 0.43, "final-state_part_in_r²SCAN_eV": -0.22}], "in_r²SCAN": {"bader_charge_without_and_with_the_hole_e": [1.32, 1.95], "species'_gain_of_bader_electrons_with_the_hole": 0.37, "correction_for_the_hole's_images_already_included_eV": 2.26}}, {"line": "O 1s", "atom": "O2", "which_is": "surface O bonded to H and Si, and to Zn of the species", "atoms_like_it_with_itself": 1, "bond_lengths_ang": {"H": [0.99], "Si": [1.65], "species Zn": [2.25]}, "hydrogen_bonds": ["donated to O, 1.60 Å from the H"], "height_over_the_clean_face's_outermost_heavy_atom_ang": -1.2, "binding_energy_eV": {"r²SCAN": 538.63, "HSE06": 538.64, "PBEsol": 538.56}, "shifts": [{"from": "the substrate's own line", "eV": {"r²SCAN": 0.43, "HSE06": 0.47, "PBEsol": 0.4}, "initial-state_part_in_r²SCAN_eV": 0.28, "final-state_part_in_r²SCAN_eV": 0.15}], "in_r²SCAN": {"bader_charge_without_and_with_the_hole_e": [-1.48, -0.88], "correction_for_the_hole's_images_already_included_eV": 2.22}}, {"line": "O 1s", "atom": "O3", "which_is": "surface O bonded to Si, and to Zn of the species", "atoms_like_it_with_itself": 2, "bond_lengths_ang": {"Si": [1.59], "species Zn": [1.8]}, "height_over_the_clean_face's_outermost_heavy_atom_ang": -0.5, "binding_energy_eV": {"r²SCAN": 536.86, "HSE06": 536.82, "PBEsol": 536.97}, "shifts": [{"from": "the substrate's own line", "eV": {"r²SCAN": -1.34, "HSE06": -1.35, "PBEsol": -1.2}, "initial-state_part_in_r²SCAN_eV": -1.09, "final-state_part_in_r²SCAN_eV": -0.25}], "in_r²SCAN": {"bader_charge_without_and_with_the_hole_e": [-1.45, -0.81], "range_of_the_like_atoms'_initial-state_shifts_from_this_one_eV": [0.0, 0.06], "correction_for_the_hole's_images_already_included_eV": 2.26}}], "agreement_of_the_functionals": {"shifts_whose_sign_they_agree_on": 3, "shifts_whose_sign_they_disagree_on": 0, "their_mean_span": "0.15 eV, or 22% of the shifts' mean size"}, "clean_face's_top_atoms'_binding_energies_in_r²SCAN_eV": ["O bonded to H and Si, 0.0 Å deep: 537.80", "O bonded to H and Si, 0.4 Å deep: 538.92", "O bonded to 2 Si, 2.8 Å deep: 538.15"], "structure": {"about": "In Å, with z along the outward normal. The atoms with lines are numbered, and the rest of the species and the slab's nearest atoms follow.", "cell_ang": [[12.048, 0.0, 0.0], [-0.184, 12.041, 0.0], [0.0, 0.0, 21.0]], "atoms": ["Zn1 0.00 0.00 0.00", "O2 -1.98 0.86 -0.64", "O3 0.68 1.66 0.11", "H -2.65 0.39 -0.08", "Si 0.28 2.97 -0.72", "Si -2.54 2.37 -1.01", "O -0.07 -1.82 0.19", "O -3.82 -0.56 0.46", "O -3.81 2.57 -0.02", "O -1.30 3.36 -0.70", "O 0.61 2.73 -2.34", "O 1.11 4.28 -0.20", "O -0.45 -1.44 -2.27", "O -3.01 2.53 -2.56", "Si -0.82 -2.47 -1.07", "O -4.05 -0.60 -2.18", "H -4.57 0.02 0.61", "Si -3.81 -1.53 -0.86", "O -2.44 -2.37 -0.85", "O -2.09 -0.18 -3.93", "H -4.36 3.35 -0.12", "Si 2.12 2.72 -2.93"]}, "run_times": ["the ground state of a slab in VASP, in PBEsol and then r²SCAN and then HSE06, with its answer to a field (100 atoms): 767 s on 16 vCPUs (AMD EPYC).", "a core hole of a slab in VASP, in PBEsol and then r²SCAN and then HSE06, 3 runs (100 atoms): 389 to 495 s each on 16 vCPUs (AMD EPYC, Intel Xeon)."]}